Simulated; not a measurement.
{"step": "AlH(CH3)* → Al(CH3)* + H*", "face": "RuAl(100)", "about": "Part of a network of reactions for the thermal atomic layer deposition of RuAl on itself. The slab was cut from the crystal at rev-vdW-DF2's lattice (a = 2.993 Å), and is 8.8 Å thick, with its lowest 57% of atoms held and Al outermost. In rev-vdW-DF2 it had the lowest surface energy of 8 endings of 5 low-index faces that aren't polar, each in its smallest cell, at chemical potentials midway between those of the film's equilibria with its two neighbouring solids. In rev-vdW-DF2's tests of this slab with Cl, CO and an adatom, a finer k-mesh than the energies' moved an energy of adsorption by up to 0.02 eV (0.9%), a wider cell (where the site was the same) by 0.02 eV (0.9%), and more held layers by 0.02 eV (1.2%), where the percentages are of those energies' mean size.", "method": "Plane-wave PAW DFT in our DFT code. rev-vdW-DF2 made the structures and vibrations, from starts that learned potentials proposed, and r²SCAN+rVV10, optB88-vdW and RPBE are single points on those structures. optB88-vdW is close kin to rev-vdW-DF2, so their agreement shows little, and RPBE has no dispersion, so it binds large fragments too weakly. A star marks what is adsorbed. Each fragment is alone in its cell on a clean face, where a film that grows is crowded and rough. Energies are electronic, with no zero-point energy unless they say so. The slab is Al48Ru36, with its lowest 48 atoms held, in a cell of 1.07 nm² by 25 Å, with a dipole correction. Its k-mesh is 2×2 shifted for structures and 3×3 for energies, which are extrapolated from a Gaussian smearing of 0.2 eV. Each energy had a search for lower electronic states. rev-vdW-DF2's also tested for a magnet, and the other methods have spin only where it found one. Wavenumbers are with the slab held still, so by the reduced mass the stretch of a bond to one of its atoms is too low, by up to about half where that atom is much the lighter. Reactants and products are each at their lowest found, and apart, from runs that aren't among those timed here. Atoms count as bonded within 1.22 times the sum of their covalent radii plus 0.1 Å, and hollows of different stacking aren't told apart.", "search": "The learned potential PET-MAD began 18 scans and 40 guesses with the bonds half made, and refined the lowest, which it also tried at 24 other places. Another learned potential climbed from 32 copies of the lowest tops. DFT tried 4 of the lowest paths, and a lower one may exist. Moves between sites and conformers are taken to be faster than the step. One calculator jumped between all these structures, which is the likely cause of any warning on its trajectory's energy.", "known_errors": ["Against 15 barriers of small molecules on Ru, Rh, Ir and NiAl, derived from measurements (three are those of functionals that match molecular beams, one of them RPBE), the mean absolute error was 0.41 eV (46% of the mean size) in rev-vdW-DF2, 0.50 (55%) in r²SCAN+rVV10, 0.35 (39%) in optB88-vdW and 0.16 (18%) in RPBE. On average rev-vdW-DF2 put the 7 from the gas 0.56 eV (77%) too low, the 5 splittings on the surface 0.29 eV (31%) too low and the 3 recombinations 0.28 eV (22%) too high. In rev-vdW-DF2, 29 differences between them of over 0.2 eV (0.87 on average) were 58% off, and 86% had the right sign. So rev-vdW-DF2 missed our pass mark (0.2 eV and 25%, with differences under 50% off and 85% right in sign). RPBE met it. Trends between faces are barely tested. No measured case had a halogen, a precursor or a large ligand, or was on Mo or a silicide.", "In all 26 whole reactions that were checked against tabulated enthalpies (of metal halides, carbonyls and RuO₄), all four methods put the way from the gaseous precursor to the film too far uphill, by a mean 1.6 to 1.9 eV a molecule (47% to 57% of the mean size). Their spread doesn't show this error, and how it's shared among the steps is unknown.", "A random 162 steps were searched again on PET-MAD alone, about three times as hard and from another seed. In rev-vdW-DF2 its top was over 0.1 eV lower (about 14% of a typical barrier) in 24, and that much higher in 11. Only 10 of the lower ones were converged saddles that lead to the products, and those were at most 0.5 eV lower.", "As a test of the program alone, VASP made r²SCAN+rVV10 single points on the same structures for 1099 steps of smaller fragments without spin. Its barriers differed from our DFT code's by a mean 0.004 eV (0.6% of their mean size), and by at most 0.03."], "outcome": "The top is a saddle that was converged on DFT's forces, with a negative curvature along its mode. DFT relaxations from its two sides gave the structures before and after it. Those could stop at 0.05 eV/Å, so either may be a shelf and no true minimum.", "top_above_the_reactants_eV": {"rev-vdW-DF2": 0.91, "r²SCAN+rVV10": 1.24, "optB88-vdW": 0.88, "RPBE": 1.01, "range": "0.36 eV, 36% of their mean size (0.36 eV without RPBE)"}, "reaction_energy_eV": {"rev-vdW-DF2": 0.69, "r²SCAN+rVV10": 0.99, "optB88-vdW": 0.69, "RPBE": 0.69, "range": "0.30 eV, 39% of their mean size (0.30 eV without RPBE)", "signs": "agree"}, "rates": {"about": "By transition-state theory, at kT/h over the highest in free energy of the top and the two sides, with no tunnelling, diffusion or count of equivalent paths. Where two fragments meet, a constant is per site, and is to be multiplied by both coverages. The adsorbate's atoms vibrate harmonically on a rigid slab, with imaginary modes and those under 50 cm⁻¹ raised to that, which understates the entropy of what is loosely bound.", "°C": [200, 300, 400], "forward": {"rev-vdW-DF2_zero_point_change_to_the_top_eV": -0.06, "rev-vdW-DF2_prefactor_over_the_top_at_300_°C_per_s": "2.8e+12", "log10_rate_constant_per_s": {"rev-vdW-DF2": [3.3, 4.9, 6.1], "r²SCAN+rVV10": [-0.2, 2.1, 3.7], "optB88-vdW": [3.6, 5.2, 6.3], "RPBE": [2.3, 4.1, 5.4], "range": [3.8, 3.1, 2.6], "range_without_RPBE": [3.8, 3.1, 2.6]}}, "backward": {"rev-vdW-DF2_zero_point_change_to_the_top_eV": -0.01, "rev-vdW-DF2_prefactor_over_the_top_at_300_°C_per_s": "3.5e+12", "log10_rate_constant_per_s": {"rev-vdW-DF2": [10.3, 10.7, 11.0], "r²SCAN+rVV10": [10.0, 10.5, 10.8], "optB88-vdW": [10.6, 11.0, 11.2], "RPBE": [9.2, 9.8, 10.2], "range": [1.4, 1.2, 1.0], "range_without_RPBE": [0.6, 0.5, 0.4]}}}, "in_rev-vdW-DF2": {"apart": {"AlH(CH3)*": "Al to 4 Al and 1 Ru; H to 1 Al", "Al(CH3)*": "Al to 4 Al and 1 Ru; C to 1 Al", "H*": "H to 1 Al"}, "along_the_path": {"before": {"eV_against_the_top_on_the_structures_mesh": -0.82, "parting_Al1–H6_Å": 1.75, "bonded": "Al to 4 Al and 1 Ru; C to 1 Al; H to 1 Al"}, "top": {"eV_against_the_top_on_the_structures_mesh": 0.0, "parting_Al1–H6_Å": 3.63, "bonded": "Al to 2 Al; C to 1 Al; H to 1 Al"}, "after": {"eV_against_the_top_on_the_structures_mesh": -0.21, "parting_Al1–H6_Å": 4.71, "bonded": "Al to 4 Al and 1 Ru; C to 1 Al; H to 1 Al"}}, "at_the_top": {"bonds_to_the_slab_Å": {"Al1–Al(s)": [2.53, 2.78], "C2–Al(s)": [2.48], "H6–Al(s)": [1.63]}, "own_bonds_Å": {"Al1–C2": 2.05, "C2–H3": 1.1, "C2–H4": 1.1, "C2–H5": 1.11}, "bader_charge_e": -1.2, "bader_charges_e": {"Al1": 0.44, "C2": -0.87, "H3": 0.04, "H4": 0.01, "H5": -0.04, "H6": -0.77}, "work_function_eV": {"clean": 3.36, "with_it": 3.72}, "largest_move_of_a_slab_atom_Å": 0.3, "wavenumbers_cm-1": "55i 108 120 128 177 195 498 503 537 595 618 1206 1343 1374 1670 2789 2924 2989", "structure_Å": "Al1 0.00 0.00 2.19; C2 -1.71 1.06 2.57; H3 -2.20 0.36 3.27; H4 -1.32 1.92 3.14; H5 -2.57 1.48 1.99; H6 -3.22 -1.66 1.93; Al(s) -1.62 0.87 0.10; Al(s) 1.00 -0.90 0.05; Al(s) -3.22 -1.66 0.30"}}, "run_times": ["a search for a fragment's poses with the learned potential PET-MAD (90 atoms): 151 s on 16 vCPUs (AMD EPYC).", "a search for a step's saddles with the learned potential PET-MAD (90 atoms): 1,884 s on 16 vCPUs (AMD EPYC).", "rev-vdW-DF2 search for a saddle and its ends in our DFT code, with the learned potential PET-MAD choosing the steps, 2 runs (90 atoms): 518 to 1,531 s each on 16 vCPUs (AMD EPYC).", "rev-vdW-DF2 relaxation of a slab in our DFT code (84 atoms): 28 s on 16 vCPUs (AMD EPYC).", "rev-vdW-DF2 single point on a slab in our DFT code, with a search for lower electronic states, 3 runs (84 to 90 atoms): 19 to 300 s each on 16 vCPUs (AMD EPYC, Intel Xeon).", "r²SCAN+rVV10 single point on a slab in our DFT code, with a search for lower electronic states, 2 runs (84 to 90 atoms): 89 to 186 s each on 16 vCPUs (AMD EPYC).", "optB88-vdW single point on a slab in our DFT code, with a search for lower electronic states, 2 runs (84 to 90 atoms): 42 to 56 s each on 16 vCPUs (AMD EPYC).", "RPBE single point on a slab in our DFT code, with a search for lower electronic states, 2 runs (84 to 90 atoms): 21 to 47 s each on 16 vCPUs (AMD EPYC).", "searches for saddles and their ends with a learned potential, and not DFT (90 atoms): 28 s on one shared H100.", "rev-vdW-DF2 force constants of an adsorbate by finite differences in our DFT code (90 atoms): 617 s on 16 vCPUs (AMD EPYC)."]}